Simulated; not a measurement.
{"material": "amorphous SiO₂/largely crystalline HfO₂ with an oxide layer of Ce, at 3.6×10¹⁴ cations/cm²", "family": "thinner and thicker dipole layers between amorphous silica and largely crystalline hafnia", "design": {"dopant": "Ce", "codopant": null, "share": 50, "cations": 4}, "added_cations_1e14_per_cm2": {"Ce": 3.63}, "method": "Learned potentials made this structure. NEP89 quenched the two films, and PET-MAD relaxed them, and then, with every mass set to 25 u, melted the middle of the stack at 5000 K, held it at 3200 K for 4.5 ps, cooled it to 1400 K in 9 ps and then to 100 K, and relaxed it. r²SCAN at 500 eV (PAW, Γ point, dipole correction) then relaxed it for up to 12 steps, towards 0.12 eV/Å. Atoms tagged 0 stayed where the potentials put them, and those tagged 2 moved as one body. The undoped stacks' and crystalline oxides' values were calculated beforehand in the DFT code, with the same PAW files. A threshold shift is the vacuum step of a blank, which is the same stack with a layer of HfO₂, less this stack's. The blank's layer has as many cations as this one. What HSE06 adds to the blank is taken from a blank with eight. No cell was tested for whether bonds still join the silica to the hafnia.", "check_against_measurements": "At this dose the method failed its check. With La, Al and Y, mean shifts from the blank were 0.165 V off, where predicting no shift gives 0.166, though the three came out in the measured order. From the stack with no layer, which wasn't the check's zero, they were 0.05 V off. The measured values were interpolated or scaled from other doses, and the other elements and quantities are unchecked at this one. No measured shift was compared for Ce.", "limits": "There is no silicon channel, gate metal or fixed charge, and the layer was put at the interface by hand. The potentials have no explicit long-range electrostatics. PET-MAD's energies favour large dipoles more than r²SCAN's do, so it probably exaggerates differences between layers. The slab's free faces can set its gap. The melt's height is fixed by an assumed volume for each oxide, which the added thickness mostly repeats.", "note": "This is one small glass. Its step scatters from glass to glass by 0.6 to 1.2 V, depending on the layer, so only the mean of many is a prediction. A state's shares are as the DFT code divides it among the atoms, and another division would give other shares.", "zero_of_the_shifts": "The blank only adds HfO₂ to HfO₂, which should shift nothing, yet its vacuum step lies 0.21 ± 0.05 V from that of the stack with no layer, for an unknown cause. So the zero of these shifts is unsure by about that much, and those from the blank were mostly more negative than the measured ones.", "threshold_shift_of_all_cells_V": {"mean": -0.343, "standard_error": 0.061, "cells": 125, "mean_from_the_stack_with_no_layer": -0.133}, "r2SCAN": {"vacuum_step_hafnia_less_silica_eV": -1.153, "slab_gap_eV": 1.528, "highest_filled_state_shares": {"O": 0.95, "Si": 0.0, "Hf": 0.05, "Ce": 0.0}, "lowest_empty_state_shares": {"O": 0.03, "Si": 0.0, "Hf": 0.0, "Ce": 0.97}, "threshold_shift_V": -0.357, "largest_force_left_eV_per_angstrom": 0.09, "dopants": {"Ce": {"effective_coordination_number": 3.89, "oxygen_bond_angstrom": 2.156, "share_of_its_oxygens_on_Si": 0.35, "share_of_its_oxygens_on_Hf": 0.71}}, "Si_O_Si_bridges": 43, "oxygens_on_one_Si": 10, "O_O_bonds": 0}, "structure_from_the_learned_potentials": {"cell_angstrom": [10.5, 10.5, 28.0], "elements": "O O O O O O Si O Si Si Si O O O O O Si Si Si O O O O O O Si Si Si O O O Si O O O O Si O O O O Si O O O O Si Si O O Si Si O O Si O O O O O Si Si Si Si O O O Si O O O Si O O Hf O O Hf O Hf O O O Hf O Hf O O O O Hf O Hf Hf Hf Hf O O O O O O Hf O O O Hf O Hf O O O O Hf O O Hf Hf O O O Hf O O Hf O Hf O O O Hf Hf O O O Hf Hf O O O O Hf O O O O O Ce Ce O O Ce O O O Ce", "tags": "101110011011010001010010011000100001011110010000100011110011111001010101211122122221221112212111211211222111121122221212211221122111221221112221111111111111", "positions_angstrom": [[7.694, 2.383, 9.994], [5.072, 6.774, 6.421], [4.096, 5.88, 10.814], [0.214, 3.229, 11.873], [10.248, 8.11, 11.648], [7.881, 7.636, 6.084], [1.552, 8.604, 6.426], [5.213, 9.103, 9.705], [3.017, 5.422, 9.618], [4.148, 9.952, 6.259], [7.515, 9.814, 11.966], [1.74, 4.675, 14.938], [2.979, 3.093, 6.328], [2.95, 9.432, 14.212], [3.766, 5.393, 8.151], [9.77, 1.144, 8.516], [4.413, 2.364, 6.56], [4.722, 9.993, 10.941], [8.202, 1.289, 8.92], [3.051, 3.86, 10.247], [1.189, 4.68, 7.91], [5.832, 3.13, 6.252], [0.997, 10.236, 12.479], [2.469, 7.542, 7.291], [9.342, 5.638, 5.363], [9.891, 7.108, 12.863], [3.629, 8.23, 13.295], [9.357, 4.074, 5.81], [6.7, 7.83, 8.276], [0.802, 9.751, 7.29], [1.584, 6.238, 9.658], [0.252, 5.694, 8.771], [4.373, 0.968, 5.712], [9.897, 6.681, 7.771], [2.63, 5.498, 5.828], [7.383, 8.48, 10.968], [3.447, 0.871, 8.713], [7.381, 2.044, 12.608], [0.569, 9.898, 9.907], [5.643, 3.702, 11.415], [0.008, 7.582, 14.273], [7.42, 2.819, 6.532], [1.883, 1.278, 8.53], [3.386, 4.225, 12.894], [0.444, 3.66, 5.722], [4.423, 2.023, 8.148], [1.805, 4.212, 6.453], [0.62, 0.262, 8.529], [6.078, 0.094, 11.61], [3.784, 10.035, 7.852], [9.432, 7.019, 6.231], [6.34, 7.835, 6.698], [3.935, 9.016, 11.932], [9.837, 4.953, 9.87], [6.792, 8.899, 9.49], [8.291, 6.926, 13.013], [8.34, 2.939, 5.124], [7.462, 1.465, 7.465], [10.428, 5.619, 12.445], [3.756, 0.628, 10.299], [4.118, 4.33, 11.432], [9.804, 4.497, 11.437], [1.826, 0.051, 13.829], [3.541, 6.37, 6.876], [8.438, 3.956, 7.208], [7.625, 10.265, 9.182], [2.795, 9.296, 5.554], [7.172, 3.06, 11.398], [5.598, 9.187, 6.134], [8.998, 10.444, 11.528], [0.24, 7.899, 5.687], [10.446, 9.692, 11.386], [7.864, 3.084, 20.858], [2.397, 1.549, 13.642], [3.006, 3.183, 18.655], [9.1, 8.639, 16.782], [7.864, 10.086, 20.859], [4.026, 1.331, 21.355], [6.603, 2.214, 18.18], [1.36, 6.58, 22.451], [7.908, 1.333, 22.816], [10.392, 6.582, 21.057], [10.391, 3.082, 21.059], [5.275, 0.713, 17.592], [2.655, 4.83, 22.827], [1.36, 3.08, 22.451], [1.619, 4.96, 18.347], [7.602, 6.469, 15.704], [7.565, 9.833, 13.576], [7.907, 4.832, 22.814], [6.615, 3.079, 22.445], [1.63, 7.873, 18.337], [9.278, 4.831, 21.343], [3.415, 5.824, 14.627], [1.464, 3.254, 13.44], [8.634, 10.005, 18.312], [0.214, 1.33, 22.871], [0.196, 2.715, 14.945], [9.564, 3.195, 17.18], [5.468, 1.329, 22.876], [3.712, 1.25, 19.202], [9.138, 1.32, 19.202], [1.361, 10.079, 22.451], [0.214, 4.832, 22.873], [2.614, 6.584, 20.869], [4.027, 4.87, 19.195], [8.269, 3.156, 18.727], [9.319, 4.978, 19.273], [2.506, 9.854, 18.709], [10.39, 10.08, 21.06], [0.688, 10.325, 17.83], [5.103, 4.886, 15.247], [5.138, 10.08, 21.064], [6.614, 6.579, 22.444], [2.655, 1.334, 22.828], [5.467, 8.329, 22.876], [0.59, 4.34, 16.6], [9.278, 1.331, 21.343], [7.128, 4.609, 17.734], [2.613, 3.085, 20.868], [7.865, 6.584, 20.858], [0.339, 6.451, 18.951], [8.779, 0.699, 16.531], [2.655, 8.333, 22.825], [4.027, 8.33, 21.354], [9.34, 8.148, 19.217], [0.15, 1.353, 16.535], [5.468, 4.83, 22.876], [7.907, 8.332, 22.813], [8.19, 4.313, 11.73], [3.684, 6.686, 18.274], [6.013, 3.498, 16.439], [0.213, 8.329, 22.873], [5.139, 3.08, 21.064], [4.239, 2.854, 17.18], [6.615, 10.079, 22.445], [9.278, 8.33, 21.343], [3.63, 10.136, 17.17], [1.546, 2.614, 17.388], [7.373, 3.503, 14.946], [5.139, 6.579, 21.062], [4.026, 4.83, 21.355], [2.613, 10.086, 20.869], [6.704, 9.879, 18.054], [4.875, 7.333, 13.925], [5.591, 6.931, 17.822], [3.016, 6.662, 16.379], [0.505, 8.322, 16.136], [6.869, 5.806, 14.014], [0.793, 10.496, 15.107], [5.913, 1.4, 15.789], [7.695, 1.31, 14.543], [10.241, 6.175, 17.029], [2.533, 7.047, 13.292], [3.876, 8.421, 19.283], [7.598, 6.742, 17.823]]}, "structure_after_r2SCAN": {"cell_angstrom": [10.5, 10.5, 28.0], "elements": "O O O O O O Si O Si Si Si O O O O O Si Si Si O O O O O O Si Si Si O O O Si O O O O Si O O O O Si O O O O Si Si O O Si Si O O Si O O O O O Si Si Si Si O O O Si O O O Si O O Hf O O Hf O Hf O O O Hf O Hf O O O O Hf O Hf Hf Hf Hf O O O O O O Hf O O O Hf O Hf O O O O Hf O O Hf Hf O O O Hf O O Hf O Hf O O O Hf Hf O O O Hf Hf O O O O Hf O O O O O Ce Ce O O Ce O O O Ce", "tags": "101110011011010001010010011000100001011110010000100011110011111001010101211122122221221112212111211211222111121122221212211221122111221221112221111111111111", "positions_angstrom": [[7.657, 2.395, 9.964], [5.072, 6.774, 6.421], [4.078, 5.87, 10.808], [0.119, 3.217, 11.83], [10.188, 8.106, 11.611], [7.881, 7.636, 6.084], [1.552, 8.604, 6.426], [5.216, 9.129, 9.688], [3.001, 5.425, 9.608], [4.148, 9.952, 6.259], [7.501, 9.846, 11.959], [1.639, 4.691, 14.876], [2.979, 3.093, 6.328], [2.916, 9.478, 14.166], [3.766, 5.393, 8.151], [9.77, 1.144, 8.516], [4.413, 2.364, 6.56], [4.709, 10.006, 10.925], [8.202, 1.289, 8.92], [3.003, 3.858, 10.219], [1.189, 4.68, 7.91], [5.832, 3.13, 6.252], [0.948, 10.224, 12.472], [2.469, 7.542, 7.291], [9.342, 5.638, 5.363], [9.823, 7.11, 12.827], [3.557, 8.265, 13.244], [9.357, 4.074, 5.81], [6.7, 7.83, 8.276], [0.802, 9.751, 7.29], [1.573, 6.245, 9.655], [0.252, 5.694, 8.771], [4.373, 0.968, 5.712], [9.897, 6.681, 7.771], [2.63, 5.498, 5.828], [7.361, 8.503, 10.973], [3.447, 0.871, 8.713], [7.363, 2.06, 12.556], [0.562, 9.888, 9.897], [5.582, 3.684, 11.401], [-0.052, 7.599, 14.227], [7.42, 2.819, 6.532], [1.883, 1.278, 8.53], [3.313, 4.242, 12.863], [0.444, 3.66, 5.722], [4.423, 2.023, 8.148], [1.805, 4.212, 6.453], [0.62, 0.262, 8.529], [6.053, 0.105, 11.616], [3.784, 10.035, 7.852], [9.432, 7.019, 6.231], [6.34, 7.835, 6.698], [3.889, 9.029, 11.879], [9.811, 4.962, 9.847], [6.792, 8.907, 9.484], [8.222, 6.939, 12.983], [8.34, 2.939, 5.124], [7.462, 1.465, 7.465], [10.351, 5.612, 12.426], [3.755, 0.654, 10.295], [4.058, 4.317, 11.411], [9.735, 4.501, 11.404], [1.776, 0.083, 13.81], [3.541, 6.37, 6.876], [8.438, 3.956, 7.208], [7.628, 10.264, 9.171], [2.795, 9.296, 5.554], [7.122, 3.075, 11.358], [5.598, 9.187, 6.134], [8.979, 10.463, 11.497], [0.24, 7.899, 5.687], [10.414, 9.687, 11.363], [7.799, 3.169, 20.781], [2.338, 1.579, 13.601], [2.922, 3.266, 18.595], [8.918, 8.711, 16.724], [7.798, 10.17, 20.782], [3.96, 1.415, 21.278], [6.513, 2.305, 18.101], [1.295, 6.664, 22.374], [7.842, 1.417, 22.738], [10.327, 6.666, 20.98], [10.326, 3.166, 20.982], [5.18, 0.787, 17.528], [2.59, 4.915, 22.75], [1.295, 3.164, 22.374], [1.548, 5.115, 18.271], [7.448, 6.544, 15.614], [7.565, 9.877, 13.569], [7.842, 4.916, 22.737], [6.55, 3.164, 22.368], [1.508, 7.963, 18.267], [9.212, 4.915, 21.266], [3.287, 5.865, 14.573], [1.376, 3.264, 13.392], [8.547, 10.109, 18.281], [0.149, 1.415, 22.794], [0.097, 2.724, 14.862], [9.464, 3.283, 17.078], [5.403, 1.414, 22.799], [3.652, 1.331, 19.126], [9.069, 1.43, 19.117], [1.296, 10.164, 22.374], [0.148, 4.916, 22.796], [2.549, 6.668, 20.792], [3.936, 4.943, 19.125], [8.177, 3.26, 18.646], [9.26, 5.038, 19.196], [2.422, 9.932, 18.647], [10.325, 10.164, 20.983], [0.574, 10.379, 17.775], [4.995, 4.962, 15.176], [5.073, 10.164, 20.986], [6.549, 6.663, 22.367], [2.59, 1.418, 22.751], [5.402, 8.413, 22.799], [0.49, 4.444, 16.545], [9.212, 1.415, 21.266], [7.036, 4.714, 17.651], [2.547, 3.169, 20.791], [7.8, 6.668, 20.781], [0.166, 6.558, 18.873], [8.716, 0.769, 16.488], [2.59, 8.417, 22.748], [3.962, 8.414, 21.277], [9.256, 8.237, 19.134], [0.081, 1.444, 16.504], [5.402, 4.914, 22.799], [7.842, 8.416, 22.736], [8.114, 4.349, 11.672], [3.43, 6.732, 18.225], [5.912, 3.582, 16.381], [0.148, 8.413, 22.796], [5.073, 3.164, 20.986], [4.132, 2.933, 17.103], [6.549, 10.163, 22.368], [9.213, 8.414, 21.266], [3.521, 10.233, 17.096], [1.435, 2.733, 17.355], [7.251, 3.583, 14.868], [5.074, 6.664, 20.985], [3.96, 4.914, 21.278], [2.547, 10.171, 20.792], [6.613, 9.942, 17.995], [4.795, 7.36, 13.865], [5.335, 6.962, 17.667], [2.825, 6.709, 16.296], [0.34, 8.411, 16.097], [6.733, 5.834, 13.908], [0.742, 10.545, 15.088], [5.83, 1.471, 15.738], [7.631, 1.372, 14.526], [10.122, 6.271, 16.942], [2.447, 7.098, 13.225], [3.761, 8.486, 19.197], [7.345, 6.904, 17.684]]}, "run_times": ["melt and quench of 2 cells with the learned potential PET-MAD, 64 runs (156 atoms): 2,606 to 5,207 s each on 4 vCPUs (AMD EPYC, Intel Xeon).", "r²SCAN relaxation, 128 runs (156 atoms): 310 to 4,120 s each on 16 vCPUs (AMD EPYC, Intel Xeon).", "HSE06 single point, 4 runs (156 atoms): 414 to 1,351 s each on 16 vCPUs (AMD EPYC)."]}